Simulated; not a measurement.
{"formula": "InP", "space_group": "F-43m", "property": "the elastic constants, and the bulk, shear and Young's moduli, in a hybrid", "method": {"name": "small strains in a hybrid, starting from the crystal as relaxed in r²SCAN0", "program": "dft", "run_in": "r²SCAN0", "as_run": ["The DFT code strained the relaxed crystal in r²SCAN0. Its stresses are corrected for a coarse k-mesh by runs of r²SCAN."], "in_general": "The crystal is strained slightly along each independent direction, in the hybrid that relaxed it and its own magnetic order. Each cell's atoms are relaxed on a coarse k-mesh, and r²SCAN's change of stress on a fine one corrects for that, except in a magnetic or correlated insulator, or where a strain nearly closes r²SCAN's gap. The moduli are Hill's means at 0 K. The DFT code relaxes the crystal and each strained cell's atoms, and gives the stresses. Our own scripts combine them and fit the constants."}, "notes": ["The DFT code strained the relaxed crystal in r²SCAN0. Its stresses are corrected for a coarse k-mesh by runs of r²SCAN."], "structure": {"cell": {"a": 5.874}, "sites": [["In", "4a", 0, 0, 0], ["P", "4c", 0.25, 0.25, 0.25]], "relaxed_in": "r²SCAN0", "starting_structure": "a measured one from the Crystallography Open Database"}, "values": {"bulk_modulus_in_GPa": 75, "shear_modulus_in_GPa": 38, "Young's_modulus_in_GPa": 97}, "notes_on_the_results": {"notes": ["Elastic constants in GPa (atoms relaxed under strains of about 1%): C₁₁ = 107, C₁₂ = 58.4, C₄₄ = 50.4.", "A polycrystal, by Hill's mean: bulk modulus 74.8 GPa, shear modulus 37.7 GPa, Young's modulus 96.9 GPa, Poisson's ratio 0.28.", "Held at the hybrid's lattice and not its own, and with its atoms relaxed, r²SCAN gives a bulk modulus of 73.7 GPa and a shear modulus of 34.4 GPa."]}, "run_times": {"this_calculation": ["r²SCAN relaxation in a fixed cell for the elastic constants, 3 runs (2 atoms, 7×7×7 k-mesh): from 4 s (1 step) to 16 s (3 steps) on 4 vCPUs, summing to 26 s.", "r²SCAN0 relaxation in a fixed cell for the elastic constants, 2 runs (2 atoms, 5×5×5 k-mesh, 2 steps): 30 to 32 s each on 16 vCPUs (AMD EPYC).", "r²SCAN single point for the elastic constants, 4 runs (2 atoms): from 3 s (5×5×5 k-mesh) to 5 s (7×7×7 k-mesh) on 4 vCPUs (AMD EPYC), summing to 15 s.", "Together these used 19 vCPU-minutes."]}}